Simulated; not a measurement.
{"material": "amorphous As₇Ge₇Te₆₃S₂₃", "nominal_atomic_percent": {"As": 7.0, "Ge": 7.0, "S": 23.0, "Te": 63.0}, "how_its_cells_were_made": "A learned potential (a NEP) cooled 6 melts of about 100 atoms (starting temperature 1200 K) at 0.7 K/ps, under 0.3 GPa, and another, PET-MAD, annealed them. VASP, in r²SCAN+rVV10 without spin, then relaxed each glass's atoms and volume at 0 K. The melts were cooled under a load, which was chosen to bring six trial glasses near their measured densities. So fast a quench leaves more disorder than a real glass has, and the composition may really crystallise or unmix.", "caution": "Some of these results are doubtful; see the notes after them.", "cell": "Number 4 of 6. One cell's values scatter about the glass's.", "atoms_in_the_cell": {"As": 8, "Ge": 7, "S": 23, "Te": 64}, "structure": {"method": "A learned potential's quench, last relaxed in r²SCAN+rVV10 by our DFT code.", "cubic_cell_side_angstrom": 15.027, "positions_angstrom": {"As": [[1.49, 2.37, 9.5], [1.45, 7.48, 6.51], [5.73, 7.99, 1.12], [4.21, 13.4, 13.08], [5.93, 11.66, 0.48], [3.35, 6.21, 14.23], [0.57, 4.27, 0.04], [4.95, 12.78, 6.22]], "Ge": [[6.73, 8.52, 4.27], [2.8, 5.16, 8.36], [0.67, 13.78, 12.7], [1.8, 4.88, 11.68], [2.45, 11.78, 10.35], [4.77, 8.13, 7.21], [7.07, 11.94, 3.84]], "S": [[5.59, 6.21, 14.72], [3.86, 5.64, 12.06], [1.93, 5.22, 6.32], [5.29, 13.81, 14.99], [5.9, 6.82, 3.08], [1.05, 11.65, 12.21], [0.19, 5.88, 1.51], [2.49, 14.8, 13.57], [3.36, 8.22, 5.49], [5.46, 10.36, 3.92], [1.06, 5.65, 9.7], [3.55, 3.14, 8.87], [7.69, 12.36, 1.75], [0.14, 7.64, 4.68], [2.85, 4.13, 0.06], [14.87, 14.8, 10.93], [6.84, 7.82, 6.38], [0.39, 5.72, 13.19], [6.23, 13.84, 4.64], [4.53, 6.53, 8.76], [7.13, 11.4, 13.63], [1.75, 2.66, 11.75], [8.81, 11.19, 4.98]], "Te": [[4.42, 1.94, 5.54], [9.78, 4.07, 1.78], [7.06, 2.27, 6.34], [12.08, 3.94, 0.35], [12.12, 13.93, 12.27], [13.56, 11.37, 3.54], [2.06, 14.74, 9.52], [13.33, 4.29, 6.71], [14.89, 9.58, 0.57], [10.41, 3.9, 7.25], [8.28, 2.27, 13.56], [5.15, 0.45, 11.54], [10.99, 11.25, 0.48], [11.2, 8.22, 5.9], [5.53, 2.21, 14.22], [14.69, 8.38, 11.46], [4.8, 14.67, 8.04], [11.2, 7.53, 14.59], [9.69, 0.39, 0.73], [10.2, 10.92, 11.53], [10.73, 6.79, 9.71], [8.16, 9.59, 10.1], [10.9, 1.19, 8.67], [7.86, 3.5, 10.78], [8.94, 9.6, 14.24], [10.31, 12.4, 9.12], [12.64, 5.51, 11.24], [8.93, 5.83, 11.94], [3.82, 9.55, 10.99], [6.31, 2.27, 1.9], [10.03, 5.81, 5.12], [12.86, 4.63, 4.03], [13.64, 9.92, 9.44], [10.65, 1.33, 4.42], [7.03, 7.99, 11.98], [12.25, 8.88, 1.89], [11.51, 1.92, 13.43], [7.65, 13.31, 8.83], [7.53, 4.48, 7.94], [12.52, 11.83, 6.08], [2.71, 12.32, 2.72], [10.89, 14.05, 2.91], [12.69, 2.77, 10.95], [13.88, 13.94, 14.55], [7.84, 0.1, 11.09], [0.89, 9.85, 3.8], [13.18, 9.79, 13.33], [12.99, 7.13, 7.75], [13.56, 1.14, 7.16], [2.58, 10.2, 14.54], [9.77, 13.34, 13.73], [4.97, 10.3, 8.61], [2.5, 13.15, 5.35], [9.12, 9.2, 3.48], [1.3, 14.58, 1.7], [9.49, 14.89, 6.55], [8.97, 6.71, 1.16], [0.86, 1.74, 5.35], [0.55, 4.04, 3.24], [3.19, 8.44, 1.6], [4.36, 3.55, 3.29], [14.49, 0.04, 3.66], [0.92, 10.74, 8.22], [14.36, 13.39, 7.45]]}}, "density": {"method": "The volume that VASP's r²SCAN+rVV10 gave after the learned potential's quench.", "known_error": "It was about 4% under the measured density in 32 chalcogenide glasses and films.", "g_per_cm3": 4.9}, "thermal_conductivity": {"method": "Calculated by the harmonic theory of Allen and Feldman, in r²SCAN+rVV10 without spin, by our plane-wave PAW DFT code. That relaxed the cell's atoms again at its volume, to 0.003 eV/Å, and found its force constants by perturbation theory, at 300 eV and Γ. They were interpolated to 4×4×4 wavevectors. The long-ranged forces of the Born charges are left out in this cell, where the filled and empty levels at that k-point, which may be a defect's, lie within 0.5 eV, and the levels there are smeared by 0.05 eV. A mode's diffusivity sums its couplings to the others by the heat flux, and we gave that sum's delta function a Gaussian's standard deviation of 0.32 meV, which is four spacings of the lower half of the modes. The modes have Bose–Einstein statistics, and the structure is frozen at every temperature. Anharmonicity, the long free paths of sound waves, any electrons' heat and a film's interfaces are left out.", "known_error": "It usually reads low, and it failed its check on changes. For about 35 chalcogenide glasses and films at room temperature, it gave a median of about 0.75 of the measured value, and 0.6 to 1.15 for eight in ten. Most bulk selenides read about 0.7, as did Ge₂Sb₂Te₅, the best-measured film, while one laboratory's films and two Te-rich glasses mostly read high. It followed the changes among bulk Ge–Ga–Se glasses, but among like tellurides it did worse than assuming none. Other temperatures are unchecked, and many such glasses soften or crystallise below 600 K.", "cautions": ["Some of these results are doubtful; see the notes after them."], "at_300_k_w_per_m_k": 0.145, "along_x_y_and_z_at_300_k_w_per_m_k": [0.14, 0.136, 0.16], "by_temperature_w_per_m_k": {"100 K": 0.136, "150 K": 0.141, "200 K": 0.144, "250 K": 0.145, "300 K": 0.145, "400 K": 0.146, "500 K": 0.146, "600 K": 0.147}, "notes_on_the_results": {"cautions": ["In this cell, some interpolated modes away from Γ are imaginary, and are left out.", "It had an imaginary mode of 1.2 cm⁻¹ at Γ, and was pushed along that and relaxed again."]}}, "notes_on_the_results": {"caution": ["Some or all of this glass's cells have partly unmixed, into domains about as wide as a cell. So the values can depend on the cell's size, and needn't be a uniform glass's. "]}, "run_times": ["r²SCAN+rVV10 relaxation, perturbation theory and Allen–Feldman sums in our DFT code (102 atoms): 5,872 s on 16 vCPUs (AMD EPYC)."]}